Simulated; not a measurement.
{"formula": "Ti2Ta2C3", "space_group": "C2/m", "property": "plasma frequency and Fermi velocity", "method": {"name": "r²SCAN", "program": "The DFT code and BoltzTraP2 26.3.1", "known_error": "In our tests on 28 metals, its plasma frequencies missed the measured ones by 13% in the median and were mostly too high, most of all in the magnets Fe and FeSn, at 1.7 and 2.6 times the measured."}, "notes": ["BoltzTraP2 interpolated the bands from 1886 irreducible k-points. The sums over the Fermi surface are at 300 K, without spin–orbit coupling. The plasma frequency is Drude's, unscreened. All electrons are taken to have one mean free path λ, which isn't calculated. Correlations that make electrons heavier are left out."], "structure": {"cell": {"a": 10.37, "b": 3.117, "c": 5.326, "beta": 101.69}, "sites": [["Ti", "4i", 0.1375, 0, 0.3663], ["Ta", "4i", 0.377, 0, 0.1182], ["C", "2a", 0, 0, 0], ["C", "4i", 0.2496, 0, 0.7477]], "relaxed_in": "r²SCAN", "starting_structure": "a calculated one from the Alexandria database"}, "values": {"plasma_frequency_eV": 2.87, "rms_fermi_velocity_1e5_m_per_s": 3.69, "resistivity_times_mean_free_path_1e-16_ohm_m2": 24.2, "lowest_plasma_frequency_eV": 2.66, "highest_plasma_frequency_eV": 3.16, "resistivity_times_mean_free_path_along_best_axis_1e-16_ohm_m2": 21.4, "resistivity_times_mean_free_path_along_worst_axis_1e-16_ohm_m2": 26.9}, "ground_state": {"method": "r²SCAN", "program": "dft", "energy_above_hull_meV_per_atom": 21, "magnetic_order": "none"}, "notes_on_the_results": {"notes": ["The plasma frequency is 3.16 eV along b, 2.77 at 25° from c and 2.66 at 25° from the normal to the bc plane, with a root mean square of 2.87.", "The resistivity times λ is 21.4 × 10⁻¹⁶ Ω m² along b, 25.2 at 13° from c and 26.9 at 13° from the normal to the bc plane, with a harmonic mean of 24.2."]}, "run_times": {"this_property": ["r²SCAN single point with band energies, 5 runs (7 atoms, 600 k-points): from 8 s (bands at 262 k-points) to 17 s (bands at 1,886 k-points) on 16 vCPUs (AMD EPYC), summing to 54 s.", "BoltzTraP2, band interpolation and Boltzmann transport, 3 runs (7 atoms, 4 bands): from 4 s (262 irreducible k-points) to 13 s (1,886 irreducible k-points) on 4 vCPUs (AMD EPYC), summing to 23 s.", "Together these used 16 vCPU-minutes."]}}